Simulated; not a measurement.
{"formula": "LiMnIn2Cl5", "space_group": "Cmc2_1", "property": "electric field gradients and quadrupole couplings", "method": {"name": "r²SCAN+U+rVV10 (U = 1.7 eV on Mn)", "program": "dft", "known_error": "In our tests on 74 crystals, none a known magnet or with a U, 83 quadrupole couplings lay typically 10% from the measured ones, but small ones can be far off, and in four salts with nearly degenerate d orbitals Fe's Mössbauer splittings were mostly 1.6 to 3 times too large."}, "notes": ["The gradients are for atoms at rest. Vzz is the tensor's principal value of largest size. A coupling is the size of eQVzz/h, for the isotope's tabulated quadrupole moment Q (Stone, IAEA, INDC(NDS)-0833, 2021). A site's number counts its element's sites in the structure's order.", "Spin–orbit coupling is left out, which can move the gradients at and beside In. In our tests it moved some heavy elements' by next to nothing, and Bi's in Bi₂Se₃ by over half.", "The gradients are those of the magnetic state, whose order, uneven filling of the orbitals or slight distortion can give a site a gradient or an asymmetry that the structure's symmetry forbids. Where it makes a site's atoms differ, the largest is given. An NQR line leaves out the hyperfine field of that order, which would split it.", "The remaining notes are on the crystal's structure and ground state.", "In our tests on five chlorides and bromides, the gap in r²SCAN with a U was up to 1.5 eV too narrow.", "r²SCAN+U+rVV10 can choose the wrong magnetic order, or give one to a crystal that really has none."], "caution": "Some of these results are doubtful; see the notes after them.", "structure": {"cell": {"a": 3.817, "b": 17.393, "c": 13.578}, "sites": [["Li", "4a", 0, 0.0493, 0], ["Mn", "4a", 0, 0.2958, 0.4235], ["In", "4a", 0, 0.3632, 0.13], ["In", "4a", 0, 0.3986, 0.7713], ["Cl", "4a", 0, 0.0068, 0.6539], ["Cl", "4a", 0, 0.1517, 0.4439], ["Cl", "4a", 0, 0.1837, 0.0492], ["Cl", "4a", 0, 0.2141, 0.8007], ["Cl", "4a", 0, 0.4462, 0.401]], "relaxed_in": "r²SCAN+U+rVV10 (U = 1.7 eV on Mn)", "starting_structure": "a calculated one from the Alexandria database"}, "values": {"sites": {"Li": {"Vzz_1e21_V_per_m2": 0.093, "asymmetry": 0.64, "isotope": "7Li", "quadrupole_coupling_size_MHz": 0.09, "highest_NQR_line_MHz": 0.048}, "Mn": {"Vzz_1e21_V_per_m2": 1.11, "asymmetry": 0.6, "isotope": "55Mn", "quadrupole_coupling_size_MHz": 8.82, "highest_NQR_line_MHz": 2.49}, "In1": {"Vzz_1e21_V_per_m2": 2.69, "asymmetry": 0.55, "isotope": "115In", "quadrupole_coupling_size_MHz": 50.2, "highest_NQR_line_MHz": 8.16}, "In2": {"Vzz_1e21_V_per_m2": -3.44, "asymmetry": 0.65, "isotope": "115In", "quadrupole_coupling_size_MHz": 64.3, "highest_NQR_line_MHz": 10.3}, "Cl1": {"Vzz_1e21_V_per_m2": 1.82, "asymmetry": 0.93, "Vzz_axis": "at 84° to its shortest bond (to Li)", "isotope": "35Cl", "quadrupole_coupling_size_MHz": 3.59, "highest_NQR_line_MHz": 2.04}, "Cl2": {"Vzz_1e21_V_per_m2": 3.5, "asymmetry": 0.91, "Vzz_axis": "at 16° to its shortest bond (to Mn)", "isotope": "35Cl", "quadrupole_coupling_size_MHz": 6.91, "highest_NQR_line_MHz": 3.91}, "Cl3": {"Vzz_1e21_V_per_m2": 3.48, "asymmetry": 0.98, "isotope": "35Cl", "quadrupole_coupling_size_MHz": 6.87, "highest_NQR_line_MHz": 3.95}, "Cl4": {"Vzz_1e21_V_per_m2": -5.56, "asymmetry": 0.67, "Vzz_axis": "along b", "isotope": "35Cl", "quadrupole_coupling_size_MHz": 11.0, "highest_NQR_line_MHz": 5.89}, "Cl5": {"Vzz_1e21_V_per_m2": 4.97, "asymmetry": 0.1, "Vzz_axis": "at 85° to its shortest bond (to Li)", "isotope": "35Cl", "quadrupole_coupling_size_MHz": 9.82, "highest_NQR_line_MHz": 4.92}}}, "ground_state": {"method": "r²SCAN+U+rVV10", "program": "dft", "energy_above_hull_meV_per_atom": 36, "magnetic_order": "antiferromagnetic", "kind_of_order_is_decided_in_this_method": false}, "notes_on_the_results": {"notes": ["By Löwdin's projections, Cl2's p orbital along the axis of Vzz holds 1.84 electrons, and the two across it 1.83 each on average; Cl4's p orbital along the axis of Vzz holds 1.89 electrons, and the two across it 1.84 each on average; Cl5's p orbital along the axis of Vzz holds 1.84 electrons, and the two across it 1.92 each on average. These counts move charge from anions to cations, so they compare only between sites with like neighbours, and to about 0.03 electron. In our tests an imbalance of under 0.2 electron followed the gradient poorly.", "Where the asymmetry is near 1, Vzz's sign and axis say little.", "The remaining notes are on the crystal's structure and ground state.", "The magnetic order is undecided, since the lowest states are too close to rank with confidence."]}, "run_times": {"this_property": ["r²SCAN+U+rVV10 single point with electric field gradients (18 atoms, 120 k-points, spin-polarised): 35 s on 16 vCPUs (AMD EPYC).", "r²SCAN+U+rVV10 single point (18 atoms, 120 k-points, spin-polarised): 39 s on 16 vCPUs (AMD EPYC).", "Together these used 20 vCPU-minutes."]}}